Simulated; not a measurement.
{"series": "Core levels after adsorption of CH3F on hydroxylated amorphous oxides", "what_changes": "the oxide", "about": "These values are gathered from the members' own records, and the series may have further members that aren't given here. A pair of members is compared in the methods that have both. The methods disagree on it if two put it in opposite orders, each by more than any stated margin, and it's otherwise too close to tell if one is within that margin. Signs are counted likewise. A percentage is null where the mean size is within the margin. Agreement between methods doesn't show that they're right.", "quantities": [{"quantity": "F 1s binding energy from the clean face's vacuum level, in eV", "methods_and_checks": ["Plane-wave PAW DFT in VASP 6.6.1, as the difference of total energies with and without a core hole, corrected on a surface for the hole's periodic images. Each functional takes the same structure, which r²SCAN+rVV10 in our DFT code relaxed, mostly from a learned potential's proposal. Each element's binding energies are tied to one measured line, so the functionals' agreement on their size shows little, and it's their changes between members that test them. The runs have a frozen core, and on our test molecules r²SCAN's 2p shifts of Al, Si, P and S were on average 6 to 7% larger than all-electron PySCF's, by up to 0.6 eV, and some metals' were off by as large a share or more. A small shift whose initial- and final-state parts nearly cancel can be off by a larger one. A member with unlike atoms of an element gives the sort that its note names. Unless the quantity names an element, that atom can be of another element from one member to the next, as the one that binds comes first. Outside metals each face has its own zero, its vacuum level, so a change of binding energy between faces includes that of their potentials, and spectra wouldn't show it as it stands. Members can differ in their site and coverage, and their own records have the known errors."], "members": [{"member": "amorphous Al₂O₃ with 7.2 OH per nm²", "note": "1s of F in CH3F, bonded to C, and to Al of the surface; its sort is unchecked against measurements", "r²SCAN": 693.29, "HSE06": 693.24, "PBEsol": 693.27}, {"member": "amorphous HfO₂ with 6.7 OH per nm²", "note": "1s of F in CH3F, bonded to C, and to Hf of the surface; its sort is unchecked against measurements", "r²SCAN": 692.27, "HSE06": 692.25, "PBEsol": 692.21}], "agreement": {"margin": 0.1, "all methods": {"on_each_member's_sign": {"agree": 2, "disagree": 0}, "on_each_pair's_order": {"agree": 1, "disagree": 0}}, "HSE06 against r²SCAN": {"on_each_member's_sign": {"agree": 2, "disagree": 0}, "on_each_pair's_order": {"agree": 1, "disagree": 0}, "mean_difference": -0.035, "mean_absolute_difference_as_percent_of_the_mean_size": 0.0, "mean_absolute_difference_in_changes_between_members_as_percent_of_their_mean_size": 2.9}, "PBEsol against r²SCAN": {"on_each_member's_sign": {"agree": 2, "disagree": 0}, "on_each_pair's_order": {"agree": 1, "disagree": 0}, "mean_difference": -0.04, "mean_absolute_difference_as_percent_of_the_mean_size": 0.0, "mean_absolute_difference_in_changes_between_members_as_percent_of_their_mean_size": 3.9}}}, {"quantity": "shift from free CH3F's F bonded to C, in eV", "methods_and_checks": ["Plane-wave PAW DFT in VASP 6.6.1, as the difference of total energies with and without a core hole, corrected on a surface for the hole's periodic images. Each functional takes the same structure, which r²SCAN+rVV10 in our DFT code relaxed, mostly from a learned potential's proposal. Each element's binding energies are tied to one measured line, so the functionals' agreement on their size shows little, and it's their changes between members that test them. The runs have a frozen core, and on our test molecules r²SCAN's 2p shifts of Al, Si, P and S were on average 6 to 7% larger than all-electron PySCF's, by up to 0.6 eV, and some metals' were off by as large a share or more. A small shift whose initial- and final-state parts nearly cancel can be off by a larger one. A member with unlike atoms of an element gives the sort that its note names. Unless the quantity names an element, that atom can be of another element from one member to the next, as the one that binds comes first. Outside metals each face has its own zero, its vacuum level, so a change of binding energy between faces includes that of their potentials, and spectra wouldn't show it as it stands. Members can differ in their site and coverage, and their own records have the known errors."], "members": [{"member": "amorphous Al₂O₃ with 7.2 OH per nm²", "note": "1s of F in CH3F, bonded to C, and to Al of the surface; counted from free CH3F's F bonded to C; its sort is unchecked against measurements", "r²SCAN": 0.44, "HSE06": 0.42, "PBEsol": 0.32}, {"member": "amorphous HfO₂ with 6.7 OH per nm²", "note": "1s of F in CH3F, bonded to C, and to Hf of the surface; counted from free CH3F's F bonded to C; its sort is unchecked against measurements", "r²SCAN": -0.58, "HSE06": -0.57, "PBEsol": -0.75}], "agreement": {"margin": 0.1, "all methods": {"on_each_member's_sign": {"agree": 2, "disagree": 0}, "on_each_pair's_order": {"agree": 1, "disagree": 0}}, "HSE06 against r²SCAN": {"on_each_member's_sign": {"agree": 2, "disagree": 0}, "on_each_pair's_order": {"agree": 1, "disagree": 0}, "mean_difference": -0.005, "mean_absolute_difference_as_percent_of_the_mean_size": 2.9, "mean_absolute_difference_in_changes_between_members_as_percent_of_their_mean_size": 2.9}, "PBEsol against r²SCAN": {"on_each_member's_sign": {"agree": 2, "disagree": 0}, "on_each_pair's_order": {"agree": 1, "disagree": 0}, "mean_difference": -0.145, "mean_absolute_difference_as_percent_of_the_mean_size": 28.4, "mean_absolute_difference_in_changes_between_members_as_percent_of_their_mean_size": 4.9}}}, {"quantity": "C 1s binding energy from the clean face's vacuum level, in eV", "methods_and_checks": ["Plane-wave PAW DFT in VASP 6.6.1, as the difference of total energies with and without a core hole, corrected on a surface for the hole's periodic images. Each functional takes the same structure, which r²SCAN+rVV10 in our DFT code relaxed, mostly from a learned potential's proposal. Each element's binding energies are tied to one measured line, so the functionals' agreement on their size shows little, and it's their changes between members that test them. The runs have a frozen core, and on our test molecules r²SCAN's 2p shifts of Al, Si, P and S were on average 6 to 7% larger than all-electron PySCF's, by up to 0.6 eV, and some metals' were off by as large a share or more. A small shift whose initial- and final-state parts nearly cancel can be off by a larger one. A member with unlike atoms of an element gives the sort that its note names. Unless the quantity names an element, that atom can be of another element from one member to the next, as the one that binds comes first. Outside metals each face has its own zero, its vacuum level, so a change of binding energy between faces includes that of their potentials, and spectra wouldn't show it as it stands. Members can differ in their site and coverage, and their own records have the known errors."], "members": [{"member": "amorphous Al₂O₃ with 7.2 OH per nm²", "note": "1s of C in CH3F, bonded to 3 H and F; its own record has a doubt; its sort is unchecked against measurements. Its energy was slow to settle, probably as electrons drifted into a level that the hole pulls down, so every functional's value may include some or all of that transfer. Its values, but for PBEsol's, are from a second start, which stops sooner, with less transfer of electrons, and where a transfer is real the first may be the better.", "HSE06": 293.36, "PBEsol": 293.03}, {"member": "amorphous HfO₂ with 6.7 OH per nm²", "note": "1s of C in CH3F, bonded to 3 H and F; its own record has a doubt; its sort is unchecked against measurements. Its energy was slow to settle, probably as electrons drifted into a level that the hole pulls down, so every functional's value may include some or all of that transfer.", "HSE06": 292.57, "PBEsol": 292.23}]}, {"quantity": "shift from free CH3F's C bonded to 3 H and F, in eV", "methods_and_checks": ["Plane-wave PAW DFT in VASP 6.6.1, as the difference of total energies with and without a core hole, corrected on a surface for the hole's periodic images. Each functional takes the same structure, which r²SCAN+rVV10 in our DFT code relaxed, mostly from a learned potential's proposal. Each element's binding energies are tied to one measured line, so the functionals' agreement on their size shows little, and it's their changes between members that test them. The runs have a frozen core, and on our test molecules r²SCAN's 2p shifts of Al, Si, P and S were on average 6 to 7% larger than all-electron PySCF's, by up to 0.6 eV, and some metals' were off by as large a share or more. A small shift whose initial- and final-state parts nearly cancel can be off by a larger one. A member with unlike atoms of an element gives the sort that its note names. Unless the quantity names an element, that atom can be of another element from one member to the next, as the one that binds comes first. Outside metals each face has its own zero, its vacuum level, so a change of binding energy between faces includes that of their potentials, and spectra wouldn't show it as it stands. Members can differ in their site and coverage, and their own records have the known errors."], "members": [{"member": "amorphous Al₂O₃ with 7.2 OH per nm²", "note": "1s of C in CH3F, bonded to 3 H and F; counted from free CH3F's C bonded to 3 H and F; its own record has a doubt; its sort is unchecked against measurements. Its energy was slow to settle, probably as electrons drifted into a level that the hole pulls down, so every functional's value may include some or all of that transfer. Its values, but for PBEsol's, are from a second start, which stops sooner, with less transfer of electrons, and where a transfer is real the first may be the better.", "HSE06": -0.27, "PBEsol": -0.51}, {"member": "amorphous HfO₂ with 6.7 OH per nm²", "note": "1s of C in CH3F, bonded to 3 H and F; counted from free CH3F's C bonded to 3 H and F; its own record has a doubt; its sort is unchecked against measurements. Its energy was slow to settle, probably as electrons drifted into a level that the hole pulls down, so every functional's value may include some or all of that transfer.", "HSE06": -1.06, "PBEsol": -1.31}]}, {"quantity": "shift from the substrate's own line, of a surface atom that the species has changed, in eV", "methods_and_checks": ["Plane-wave PAW DFT in VASP 6.6.1, as the difference of total energies with and without a core hole, corrected on a surface for the hole's periodic images. Each functional takes the same structure, which r²SCAN+rVV10 in our DFT code relaxed, mostly from a learned potential's proposal. Each element's binding energies are tied to one measured line, so the functionals' agreement on their size shows little, and it's their changes between members that test them. The runs have a frozen core, and on our test molecules r²SCAN's 2p shifts of Al, Si, P and S were on average 6 to 7% larger than all-electron PySCF's, by up to 0.6 eV, and some metals' were off by as large a share or more. A small shift whose initial- and final-state parts nearly cancel can be off by a larger one. A member with unlike atoms of an element gives the sort that its note names. Unless the quantity names an element, that atom can be of another element from one member to the next, as the one that binds comes first. Outside metals each face has its own zero, its vacuum level, so a change of binding energy between faces includes that of their potentials, and spectra wouldn't show it as it stands. Members can differ in their site and coverage, and their own records have the known errors."], "members": [{"member": "amorphous Al₂O₃ with 7.2 OH per nm²", "note": "2p3/2 of surface Al bonded to 5 O, and to F of the species; its sort is unchecked against measurements", "r²SCAN": 0.9, "HSE06": 0.92, "PBEsol": 0.87}, {"member": "amorphous HfO₂ with 6.7 OH per nm²", "note": "4f7/2 of surface Hf bonded to 6 O, and to F of the species; its sort is unchecked against measurements", "r²SCAN": 0.32, "HSE06": 0.35, "PBEsol": 0.31}], "agreement": {"margin": 0.1, "all methods": {"on_each_member's_sign": {"agree": 2, "disagree": 0}, "on_each_pair's_order": {"agree": 1, "disagree": 0}}, "HSE06 against r²SCAN": {"on_each_member's_sign": {"agree": 2, "disagree": 0}, "on_each_pair's_order": {"agree": 1, "disagree": 0}, "mean_difference": 0.025, "mean_absolute_difference_as_percent_of_the_mean_size": 4.1, "mean_absolute_difference_in_changes_between_members_as_percent_of_their_mean_size": 1.7}, "PBEsol against r²SCAN": {"on_each_member's_sign": {"agree": 2, "disagree": 0}, "on_each_pair's_order": {"agree": 1, "disagree": 0}, "mean_difference": -0.02, "mean_absolute_difference_as_percent_of_the_mean_size": 3.3, "mean_absolute_difference_in_changes_between_members_as_percent_of_their_mean_size": 3.4}}}]}